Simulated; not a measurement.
{"formula": "TlCu2S2", "space_group": "I4/mmm", "property": "Bader charges", "method": {"name": "r²SCAN, with Bader's analysis of the density", "program": "our DFT code", "known_error": "In our tests on over 100 crystals, our DFT code's and VASP's mean charges of an element differed by 0.01 e in the median, and by about 0.3 e at most, in perchlorates, where our DFT code's match a calculation with all the electrons."}, "notes": ["A Bader charge is not an oxidation state: in a salt it's usually smaller, and in an alloy it also counts how the atoms share the space.", "Our own script averages the atoms' charges, and gives any maximum of the density on a bond between two like atoms of a non-metal or metalloid to those atoms.", "Electrons between the atoms, as in an electride, count as an atom's unless the density has a maximum there.", "The values leave out spin–orbit coupling."], "structure": {"cell": {"a": 3.759, "c": 13.615}, "sites": [["Tl", "2a", 0, 0, 0], ["Cu", "4d", 0, 0.5, 0.25], ["S", "4e", 0, 0, 0.3517]], "relaxed_in": "r²SCAN", "starting_structure": "a measured one from the Crystallography Open Database"}, "values": {"mean_charges_e": {"Tl": 0.65, "Cu": 0.54, "S": -0.87}, "mean_basin_volumes_Å3": {"Tl": 27.4, "Cu": 11.8, "S": 22.6}}, "ground_state": {"method": "r²SCAN", "program": "our DFT code", "energy_above_hull_meV_per_atom": 0, "magnetic_order": "none"}, "run_times": {"this_property": ["Our DFT code, r²SCAN single point with Bader charges (5 atoms, 1,125 k-points): 12 s on 4 vCPUs (AMD EPYC)."]}}